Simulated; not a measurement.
{"formula": "Ag6Au5Ga", "space_group": "Immm", "property": "electric field gradients and quadrupole couplings", "method": {"name": "r²SCAN", "program": "dft", "known_error": "These runs use's own PAW data, which differ from the ground state's."}, "notes": ["The gradients are for atoms at rest. Vzz is the tensor's principal value of largest size. A coupling is the size of eQVzz/h, for the isotope's tabulated quadrupole moment Q (Stone, IAEA, INDC(NDS)-0833, 2021). A site's number counts its element's sites in the structure's order.", "Spin–orbit coupling is left out, which can move the gradients at and beside Au. In our tests it moved some heavy elements' by next to nothing, and Bi's in Bi₂Se₃ by over half."], "caution": "Some of these results are doubtful; see the notes after them.", "values": {"sites": {"Ag1": {"Vzz_1e21_V_per_m2": 2.34, "asymmetry": 0.07}, "Ag2": {"Vzz_1e21_V_per_m2": 2.26, "asymmetry": 0.74}, "Au1": {"Vzz_1e21_V_per_m2": 5.07, "asymmetry": 0.26, "Vzz_axis": "along b", "isotope": "197Au", "quadrupole_coupling_size_MHz": 67.0, "highest_NQR_line_MHz": 33.9}, "Au2": {"Vzz_1e21_V_per_m2": 3.27, "asymmetry": 0.35, "Vzz_axis": "along b", "isotope": "197Au", "quadrupole_coupling_size_MHz": 43.3, "highest_NQR_line_MHz": 22.1}, "Au3": {"Vzz_1e21_V_per_m2": -2.57, "asymmetry": 0.06, "Vzz_axis": "along b", "isotope": "197Au", "quadrupole_coupling_size_MHz": 34.0, "highest_NQR_line_MHz": 17.0}, "Ga": {"Vzz_1e21_V_per_m2": 2.26, "asymmetry": 0.14, "isotope": "69Ga", "quadrupole_coupling_size_MHz": 9.36, "highest_NQR_line_MHz": 4.7}}}, "structure": {"cell": {"a": 4.012, "b": 8.493, "c": 12.157}, "sites": [["Ag", "4g", 0, 0.2453, 0], ["Ag", "8l", 0, 0.2514, 0.333], ["Au", "2b", 0, 0.5, 0.5], ["Au", "4i", 0, 0, 0.1703], ["Au", "4j", 0.5, 0, 0.3433], ["Ga", "2c", 0.5, 0.5, 0]], "relaxed_in": "r²SCAN", "starting_structure": "a calculated one from the Alexandria database"}, "ground_state": {"method": "r²SCAN", "program": "dft", "energy_above_hull_meV_per_atom": 25, "magnetic_order": "none"}, "notes_on_the_results": {"notes": ["At Au1, a coarser mesh of k-points changes the gradient by 11%.", "At Au2, a coarser mesh of k-points changes the gradient by 16%.", "At Au3, a coarser mesh of k-points changes the gradient by 22%.", "By Löwdin's projections in the DFT code, Au1's d orbitals hold 9.79 electrons, and dxy + dx²−y² − (dxz + dyz)/2 − dz² is −0.01, with z along the axis of Vzz; Au2's d orbitals hold 9.79 electrons, and dxy + dx²−y² − (dxz + dyz)/2 − dz² is −0.01, with z along the axis of Vzz; Au3's d orbitals hold 9.74 electrons, and dxy + dx²−y² − (dxz + dyz)/2 − dz² is −0.05, with z along the axis of Vzz. These counts move charge from anions to cations, so they compare only between sites with like neighbours, and to about 0.03 electron. A positive imbalance makes Vzz more positive, but uneven p orbitals, which aren't counted, often outweigh it.", "The gradient at Au1, Au2 and Au3 is less sure than the known error says. Those of linear gold(I) were 11 to 38% too small, and those of square-planar gold(III) up to 1.9 mm/s off, most of all where the measured one is near zero.", "At Ag1, Ag2 and Ga, a coarser mesh of k-points may change the gradient by up to a quarter, or by 0.04 × 10²¹ V/m² where it is small."]}, "run_times": {"this_property": ["r²SCAN single point with electric field gradients (12 atoms, 1,080 k-points): 96 s on 4 vCPUs (Intel Xeon).", "r²SCAN single point with electric field gradients on a coarser k-mesh as a check (12 atoms, 384 k-points): 32 s on 4 vCPUs (Intel Xeon).", "r²SCAN single point (12 atoms, 432 k-points): 19 s on 16 vCPUs (AMD EPYC).", "Together these used 14 vCPU-minutes."]}}